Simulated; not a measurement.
{"material": "amorphous Al₅₃Si₄₇ oxide", "family": "silicate glasses and oxynitrides", "design": {"base": "Al", "second": "Si", "second_percent": 47, "third": null, "third_percent": 0, "fourth": null, "fourth_percent": 0, "nitrogen": 0}, "nominal_atomic_percent": {"Al": 19.38, "O": 63.44, "Si": 17.18}, "method": "One cell of this glass, which learned potentials quenched from the melt and DFT then relaxed. One cell's values scatter about the glass's. Springs kept the hot anions from pairing. So fast a quench leaves more disorder than a real glass has, and the composition may really crystallise or unmix. VASP then calculated the cells in r²SCAN+rVV10 at one k-point, without spin. A cell counts as relaxed if no force is over 0.15 eV/Å. A learned potential proposes how the ions follow a strain or a field, and directions in which it slides are pinned. That can leave one cell's modulus a fifth too high. The moduli are Voigt's averages, an upper bound. Neighbours are counted within 1.32 times the cation's usual distance to its three nearest anions, and their means are over the cations. The mean bond length averages each kind of bond's median. The formation energy is from the elements' crystals and molecules, whose runs had their own cutoff and k-meshes, with no correction. The electrons' responses are plain r²SCAN's. The spectrum is of independent electrons on a finer mesh, with the empty bands raised by HSE06's shift. Tauc's line is fitted where α is 30,000 to 200,000 per cm, and no gap is given where it ends well below the cells' lowest transitions. The index is at 633 nm, from ε∞ in a finite field, with that spectrum's dispersion.", "check_against_measurements": {"summary": "Against measurements on dense films and bulk glasses of oxides and oxynitrides, this method's mean error, and its root-mean-square error in a change, were: density 1% low and 5% (45 cases); Young's modulus 18% low and 21% (29 cases); index 1% high and 3% (34 cases); dielectric constant κ 3% low and 37% (76 cases); Tauc gap 13% low and 23% (31 cases, and 1 with no value). Over amorphous materials of all sorts, they were 1% high and 2% for 50 bond lengths, and 1% high and 13% for 53 coordination numbers. No formation energy or thermal conductivity was compared.", "properties": {"density": {"bar": "met", "least_change_taken_as_resolved": "12%"}, "Young's modulus": {"bar": "missed, with an error in a change of 21% (23% among films), against a bar of 11% and 64% for predicting no change", "least_change_taken_as_resolved": "26%"}, "refractive index": {"bar": "missed, with an error in a change of 4.1% among films, against a bar of 3.5% and 19% for predicting no change", "least_change_taken_as_resolved": "7%"}, "dielectric constant κ": {"bar": "missed, with an error in a change of 37% (45% among films), against a bar of 15% and 90% for predicting no change", "least_change_taken_as_resolved": "45%"}, "Tauc gap": {"bar": "missed, with an error in a change of 23%, against a bar of 9% and 39% for predicting no change", "least_change_taken_as_resolved": "26%"}, "mean bond length": {"bar": "missed, with an error in a change of 2.7% among films, against a bar of 2% and 22% for predicting no change", "least_change_taken_as_resolved": "4%"}, "mean coordination number": {"bar": "missed, with an error in a change of 13% (15% among films), against a bar of 10% and 69% for predicting no change", "least_change_taken_as_resolved": "17%"}}}, "atoms_in_the_cell": {"Al": 20, "O": 64, "Si": 17}, "density_g_per_cm3": 2.59, "youngs_modulus_gpa": 81.921, "mean_coordination": 4.162, "mean_bond_length_angstrom": 1.713, "formation_energy_ev_per_atom": -3.038, "bulk_modulus_gpa": 47.506, "shear_modulus_gpa": 33.779, "failures": [], "structure_from_the_learned_potential": {"cubic_cell_side_angstrom": 11.039, "positions_angstrom": {"Al": [[6.795, 5.099, 9.751], [8.417, 6.471, 8.132], [5.694, 10.317, 6.281], [0.148, 6.098, 2.622], [10.195, 3.235, 3.269], [7.239, 8.187, 10.358], [8.058, 5.504, 1.802], [3.969, 7.808, 4.615], [1.129, 8.885, 2.297], [2.509, 5.455, 4.892], [5.042, 1.528, 1.436], [9.108, 9.082, 3.757], [4.904, 2.528, 9.489], [1.66, 1.845, 9.771], [9.683, 1.032, 10.162], [5.519, 5.576, 4.076], [2.832, 3.031, 0.905], [5.328, 8.742, 8.338], [2.738, 0.721, 3.1], [0.246, 0.102, 7.642]], "O": [[6.899, 0.373, 5.884], [9.974, 7.125, 8.035], [6.7, 10.628, 3.45], [9.968, 3.409, 7.533], [6.246, 4.073, 4.36], [5.918, 1.192, 9.058], [10.367, 0.269, 0.52], [8.425, 4.888, 8.922], [10.352, 1.006, 6.511], [10.544, 9.684, 8.178], [6.357, 8.121, 0.768], [6.224, 2.501, 2.236], [4.347, 2.537, 0.1], [6.309, 9.543, 9.573], [7.961, 8.182, 4.706], [11.022, 4.842, 9.434], [7.289, 5.282, 0.329], [7.693, 6.381, 6.586], [1.534, 1.696, 0.525], [4.119, 6.805, 1.066], [0.053, 4.449, 2.471], [0.929, 6.25, 4.409], [2.034, 6.129, 10.595], [1.949, 10.808, 7.364], [8.189, 0.202, 9.965], [8.724, 9.02, 2.092], [4.539, 10.337, 7.63], [10.857, 1.766, 2.624], [4.11, 7.558, 8.328], [5.909, 0.302, 0.493], [3.43, 2.057, 2.258], [6.386, 6.198, 2.606], [8.913, 8.055, 10.645], [2.185, 1.278, 4.602], [5.553, 4.088, 9.17], [9.45, 2.773, 10.126], [0.076, 8.674, 0.942], [1.434, 10.727, 2.253], [8.412, 4.04, 2.804], [0.284, 8.328, 6.106], [3.813, 6.087, 3.871], [2.283, 8.538, 4.053], [1.298, 2.62, 6.75], [0.222, 1.093, 9.147], [2.932, 3.846, 5.201], [10.892, 8.416, 3.604], [9.572, 6.601, 1.833], [4.978, 8.372, 2.948], [6.412, 8.757, 6.878], [2.337, 5.436, 8.142], [2.127, 3.544, 10.04], [1.505, 7.877, 8.259], [6.924, 6.932, 9.133], [3.231, 1.353, 9.052], [4.718, 9.604, 4.956], [9.116, 10.656, 4.421], [1.611, 7.005, 1.983], [10.417, 3.271, 4.974], [7.962, 1.948, 4.107], [2.738, 4.617, 1.57], [5.607, 7.002, 5.185], [3.766, 1.612, 6.569], [2.882, 6.916, 6.063], [4.221, 10.873, 2.672]], "Si": [[0.411, 0.863, 1.48], [2.659, 6.105, 1.05], [9.591, 8.204, 1.037], [9.74, 3.898, 9.041], [3.334, 0.472, 7.66], [0.934, 7.882, 4.757], [5.48, 7.309, 1.752], [7.743, 0.399, 4.512], [1.581, 4.996, 9.53], [2.544, 2.368, 5.72], [6.601, 0.161, 10.087], [5.268, 9.944, 3.412], [7.107, 3.122, 3.38], [7.019, 7.575, 5.824], [0.004, 8.252, 7.741], [10.705, 2.559, 6.366], [2.737, 6.974, 7.755]]}}, "structure_relaxed_by_dft": {"cubic_cell_side_angstrom": 10.937, "positions_angstrom": {"Al": [[6.644, 5.05, 9.664], [8.361, 6.434, 8.051], [5.645, 10.186, 6.323], [0.156, 6.067, 2.592], [10.111, 3.246, 3.227], [7.243, 8.207, 10.305], [7.969, 5.468, 1.789], [3.934, 7.75, 4.568], [1.174, 8.804, 2.251], [2.465, 5.403, 4.831], [4.966, 1.467, 1.459], [9.038, 8.985, 3.655], [4.782, 2.483, 9.381], [1.619, 1.83, 9.668], [9.552, 1.009, 10.08], [5.428, 5.468, 4.04], [2.801, 3.01, 0.904], [5.516, 8.287, 8.307], [2.706, 0.715, 3.121], [0.172, 0.15, 7.541]], "O": [[6.85, 0.346, 5.899], [9.93, 7.038, 7.957], [6.717, 10.495, 3.457], [9.853, 3.485, 7.486], [6.204, 3.999, 4.361], [5.861, 1.198, 8.947], [10.252, 0.251, 0.529], [8.274, 4.89, 8.882], [10.177, 1.089, 6.436], [10.371, 9.631, 8.094], [6.413, 8.078, 0.828], [6.184, 2.403, 2.251], [4.307, 2.49, 0.115], [6.236, 9.431, 9.463], [7.909, 7.986, 4.526], [10.852, 4.812, 9.479], [7.159, 5.301, 0.32], [7.663, 6.273, 6.506], [1.484, 1.715, 0.519], [4.13, 6.798, 0.974], [0.082, 4.419, 2.374], [0.898, 6.188, 4.365], [2.029, 6.113, 10.46], [1.865, 10.74, 7.271], [8.09, 0.131, 9.884], [8.738, 9.036, 1.97], [4.449, 10.173, 7.585], [10.742, 1.739, 2.649], [4.11, 7.339, 8.235], [5.795, 0.24, 0.481], [3.362, 2.06, 2.278], [6.325, 6.116, 2.601], [8.909, 7.942, 10.459], [2.121, 1.243, 4.619], [5.393, 4.072, 9.063], [9.246, 2.738, 10.056], [0.175, 8.58, 0.85], [1.439, 10.632, 2.23], [8.346, 3.994, 2.764], [0.252, 8.298, 6.03], [3.753, 6.038, 3.801], [2.27, 8.5, 3.989], [1.275, 2.638, 6.744], [0.161, 1.119, 9.057], [2.924, 3.812, 5.165], [10.8, 8.31, 3.513], [9.482, 6.563, 1.791], [4.937, 8.307, 2.924], [6.433, 8.617, 6.786], [2.166, 5.4, 7.999], [2.114, 3.522, 9.913], [1.525, 7.903, 8.177], [6.788, 6.978, 9.008], [3.185, 1.31, 8.989], [4.697, 9.501, 4.947], [9.089, 10.484, 4.468], [1.64, 6.953, 1.965], [10.356, 3.373, 4.929], [7.96, 1.914, 4.119], [2.777, 4.602, 1.532], [5.547, 6.892, 5.14], [3.745, 1.601, 6.547], [2.818, 6.894, 5.973], [4.233, 10.828, 2.691]], "Si": [[0.395, 0.86, 1.483], [2.674, 6.082, 1.007], [9.584, 8.14, 0.957], [9.584, 3.888, 9.01], [3.295, 0.408, 7.596], [0.929, 7.827, 4.705], [5.467, 7.254, 1.738], [7.734, 0.37, 4.555], [1.518, 4.963, 9.439], [2.519, 2.348, 5.713], [6.492, 0.135, 9.973], [5.264, 9.861, 3.418], [7.069, 3.052, 3.379], [6.993, 7.448, 5.701], [0.006, 8.222, 7.666], [10.589, 2.632, 6.319], [2.688, 6.914, 7.661]]}}, "run_times": ["melt and quench on the learned potential PET-MAD-S 1.6 (with VASP's single points, to correct its pressure), 6 runs (96 to 104 atoms): 4,921 to 7,424 s each on 4 vCPUs (AMD EPYC).", "r²SCAN+rVV10 relaxation in VASP, 6 runs (96 to 104 atoms): 183 to 392 s each on 16 vCPUs (AMD EPYC, Intel Xeon).", "r²SCAN response to a field in VASP, 4 runs (101 to 104 atoms): 513 to 1,303 s each on 16 vCPUs (AMD EPYC, Intel Xeon).", "r²SCAN+rVV10 force constants in VASP, 4 runs (101 to 104 atoms): 355 to 579 s each on 16 vCPUs (AMD EPYC).", "r²SCAN+rVV10 elastic constants in VASP, 6 runs (96 to 104 atoms): 469 to 1,072 s each on 16 vCPUs (AMD EPYC, Intel Xeon).", "HSE06 levels in VASP, 4 runs (101 to 104 atoms): 97 to 164 s each on 16 vCPUs (AMD EPYC, Intel Xeon).", "r²SCAN optical spectrum in VASP, 4 runs (101 to 104 atoms): 340 to 608 s each on 16 vCPUs (AMD EPYC).", "r²SCAN response to a field in VASP (again, by damped steps, as the Born charges had missed their sum rule) (104 atoms): 1,266 s on 16 vCPUs (Intel Xeon)."]}